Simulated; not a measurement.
{"molecule": "Co(NMe2)2", "what": "How bis(dimethylamido)cobalt ionises, takes up an electron and breaks into ions, in the gas", "formula": "C4H12CoN2", "ligands": {"NMe2": "dimethylamido"}, "about": "Each species is calculated as one molecule in vacuum, in its lowest form found. Molecules are chosen to fill series, and some have never been made.", "series": ["The ions of M(NMe2)2, in the gas", "The ions of CoX2, in the gas", "Ions by the loss of NMe2 from M(NMe2)2, in the gas", "Ions by the loss of X from CoX2, in the gas"], "method": {"program": "PySCF 2.15.1, with density fitting. Our own code converges most of its orbitals, by direct minimisation, moves the atoms, and does some of its sums in a faster order.", "structures": "Relaxed in ωB97X-D3(BJ) and def2-TZVP (def2-SVP on C and H past 12 atoms), with core potentials beyond Kr, and with diffuse s and p functions for an anion. Differences of its forces gave the harmonic vibrations. Hirshfeld's charges and spins rest on spherical, spin-restricted Hartree–Fock atoms in their ground configurations, with fractional fillings.", "search": "A neutral's shapes, conformers and spins were searched with the learned potential OrbMol-v2, and then with DFT. Each ion was relaxed in its likely spins, first in def2-SVP, from the neutral's structure, from forms that the potential proposed and, with up to 8 atoms, from stretched and bent ones. NMe2⁺ also started with a hydrogen moved on to the radical's N, O or S. An ion is given in the lowest form that any start reached, even if its bonds changed. Other isomers weren't searched for, and may lie lower.", "energies": "Differences of single points on those structures, with all electrons and scalar relativity (X2C), in x2c-TZVPPall with diffuse s, p and d functions (on H, x2c-TZVPall with a diffuse s). Each electronic state is the lowest found in ωB97X-D3(BJ), and the other methods start from it. Open shells are unrestricted, and so is a singlet where that was found to lower it. The main method is ωB97M-V, whose VV10 term is added after convergence, and B2GP-PLYP is a double hybrid. Each species has the spin that is lowest in ωB97M-V, unless all three other functionals put another lower. PBE0, and r²SCAN more so, tend to spread a hole or an extra electron too widely, which makes such ions too stable. An anion counts only if it holds its electron, in ωB97M-V and at its own structure, since the energy of one that doesn't depends on the basis.", "CCSD(T)": "On BHandHLYP's determinant of the same state, in x2c-QZVPPall with diffuse s to f functions (on H, x2c-TZVPPall with diffuse s and p). The empty orbitals are cut to the natural ones with fillings over about 10⁻⁴, and MP2 adds the rest. The valence is correlated, with the outer core of groups 1 to 12 and the filled d shell of groups 13 and 14. It isn't extrapolated to a complete basis.", "shared_terms": "Every method's value includes the same spin–orbit shift, from two-component X2C with Boettger's screening, in a split-valence basis, with 30% exact and 70% non-collinear Slater exchange, whose spin part is scaled where a transition metal's spin would otherwise change. In tests that scaling itself lowered a state by up to 0.14 eV (2% of an ionisation energy), and which states had it isn't recorded. The shift can also miss much of a degenerate level's lowering, which matters most in small radicals of heavy metals. Adiabatic values and thresholds are for 0 K, with the same unscaled zero-point energies. Vertical ones have none. An affinity is positive where the anion lies below the neutral.", "neutrals_whose_search_was_refined_in_PBE0-D3(BJ)_in_dft": ["NMe2"]}, "checks_against_measurements": ["On 24 measured vertical ionisation energies of transition metals' compounds (d⁰ and d¹⁰ halides and oxides, metallocenes and two carbonyls), ωB97M-V is off by a mean of 0.22 eV (2.3%), which passes the limit of 5% that was set beforehand, as do its trends. It had no case like this one, so this counts as unchecked.", "On 23 measured adiabatic ionisation energies of transition metals' compounds (small oxides, carbonyls, Cp compounds and three monofluorides), ωB97M-V is off by a mean of 0.22 eV (2.9%), which passes the limit of 5% that was set beforehand, as do its trends. It had no case like this one, so this counts as unchecked.", "On 36 measured adiabatic electron affinities of transition metals' compounds (mostly oxides and carbonyls, with only two halides), ωB97M-V is off by a mean of 0.20 eV (9.8%), which passes the limit of 12% that was set beforehand, as do its trends. It had no case like this one, so this counts as unchecked.", "On 14 measured vertical detachment energies (two thirds of them of metal halides' closed-shell anions), ωB97M-V is off by a mean of 0.13 eV (2.7%), but that is too few to judge. It gave no value for 1 more. Its mean signed error is -2.0%, and its largest is 0.22 eV. Its differences between related molecules are 17% off, and 5 of the 5 that are clearly not zero have the right sign. The other methods' mean errors are PBE0-D3(BJ) 11.1% on 14, r²SCAN-D4 15.0% on 14, B2GP-PLYP-D3(BJ) 5.4% on 14, CCSD(T) 1.2% on 14.", "On 16 measured thresholds of dissociative ionisation (of halomethanes, three hydrides and three carbonyls), ωB97M-V is off by a mean of 0.25 eV (2.1%), which passes the limit of 3% that was set beforehand, as do its trends. It had no case like this one, so this counts as unchecked.", "Vertical affinities and the other thresholds have no check of their own."], "check_of_the_search": "120 of these molecules, of up to 25 atoms, were drawn at random and calculated again from other starts, with twice the search. Of 63 main-group ones, 59 kept their ionisation energies and adiabatic affinity within 0.05 eV (about 0.5% of an ionisation energy), and in 1 a value changed by over 0.2 eV or only one search found the ion. Of 57 with a transition metal, 54 kept their ionisation energies and adiabatic affinity within 0.05 eV (about 0.5% of an ionisation energy), and in none a value changed by over 0.2 eV or only one search found the ion.", "check_in_a_second_code": "Psi4 1.11 repeated ωB97M-V's single points for 56 small molecules drawn at random, from its own first guess and with no search for the electronic state. Of 99 adiabatic ionisation energies and affinities, 88 agree within 0.02 eV (about 0.2% of an ionisation energy, or 1% of an affinity), and 9 differ by over 0.1 eV. In 8 of those Psi4's total energies are the higher, as they would be if it stopped in a higher state. The median difference is 0.3 meV. ", "doubts": ["Some of these results are doubtful; see the notes after them."], "ionisation": {"vertical_ionisation_energy": {"eV": {"ωB97M-V": 7.0, "PBE0-D3(BJ)": 6.78, "r²SCAN-D4": 6.46, "B2GP-PLYP-D3(BJ)": 7.15, "CCSD(T)": 6.98}, "agreement": "They agree on its sign, and span 0.69 eV (10% of ωB97M-V's).", "of_which_eV": {"spin–orbit": 0.0}}, "adiabatic_ionisation_energy": {"eV": {"ωB97M-V": 6.84, "PBE0-D3(BJ)": 6.62, "r²SCAN-D4": 6.33, "B2GP-PLYP-D3(BJ)": 6.39, "CCSD(T)": 6.88}, "agreement": "They agree on its sign, and span 0.55 eV (8% of ωB97M-V's).", "of_which_eV": {"zero-point": -0.01, "spin–orbit": 0.0}}, "the_ion's_relaxation_from_the_neutral's_structure_in_ωB97M-V_eV": -0.15, "the_orbital_that_is_emptied_in_ωB97M-V": {"percent_on": {"N 2p": 72, "H 1s": 16, "Co 3d": 10}, "rms_radius_Å": 1.6, "without_that_electron_it_is_a": "triplet"}}, "attachment": {"vertical_electron_affinity": {"eV": {"ωB97M-V": 1.02, "PBE0-D3(BJ)": 0.84, "r²SCAN-D4": 1.01, "B2GP-PLYP-D3(BJ)": 0.87, "CCSD(T)": 1.08}, "agreement": "They agree on its sign, and span 0.24 eV (24% of ωB97M-V's).", "of_which_eV": {"spin–orbit": 0.0}}, "adiabatic_electron_affinity": {"eV": {"ωB97M-V": 1.16, "PBE0-D3(BJ)": 0.96, "r²SCAN-D4": 1.1, "B2GP-PLYP-D3(BJ)": 1.0, "CCSD(T)": 1.17}, "agreement": "They agree on its sign, and span 0.21 eV (18% of ωB97M-V's).", "of_which_eV": {"zero-point": 0.09, "spin–orbit": 0.0}}, "anion's_vertical_detachment_energy": {"eV": {"ωB97M-V": 1.18, "PBE0-D3(BJ)": 0.98, "r²SCAN-D4": 1.13, "B2GP-PLYP-D3(BJ)": 1.05, "CCSD(T)": 1.22}, "agreement": "They agree on its sign, and span 0.24 eV (20% of ωB97M-V's).", "of_which_eV": {"spin–orbit": 0.0}}, "the_ion's_relaxation_from_the_neutral's_structure_in_ωB97M-V_eV": -0.04, "the_extra_electron's_orbital_in_the_relaxed_anion_in_ωB97M-V": {"percent_on": {"Co 3d": 99}, "rms_radius_Å": 0.8, "without_that_electron_it_is_a": "quartet"}}, "breaking": {"a_threshold_is": "The least energy that an electron has to bring, for two parts at rest in their lowest forms. An ion can appear later than that, since no barrier or rate of breaking is calculated, and attachment happens only at the molecule's resonances, which aren't calculated either. A negative threshold means that the step gives out energy. To break a bond into neutrals or an ion pair, an electron usually has to excite the molecule first, which can take several eV more than the energy given. Only the breaks that are listed were calculated, and another, such as one within a ligand or the loss of H2 or HX, may need less.", "breaks": [{"parts": [{"species": "Co(NMe2)", "name": "(dimethylamido)cobalt", "spins": {"Co(NMe2)": "triplet", "Co(NMe2)⁺": "quartet", "Co(NMe2)⁻": "quartet"}, "in_ωB97M-V_eV": {"adiabatic ionisation energy": 6.74, "adiabatic electron affinity": 0.9}}, {"species": "NMe2", "name": "dimethylaminyl radical", "spins": {"NMe2": "doublet", "NMe2⁺": "singlet", "NMe2⁻": "singlet"}, "in_ωB97M-V_eV": {"adiabatic ionisation energy, to NMe2⁺ (rearranged)": 5.76, "adiabatic electron affinity": 0.47}, "notes": ["NMe2⁺ has 1 stretched or broken C–H bond (1.97 Å) and 1 new N–H contact at a bonding distance (1.02 Å).", "In the search's def2-SVP, the lowest form with the neutral's bonds is a triplet 3.2 eV higher, which may not be a minimum."]}], "thresholds": [{"bond dissociation energy at 0 K": "Co(NMe2)2 → Co(NMe2) + NMe2", "eV": {"ωB97M-V": 2.86, "PBE0-D3(BJ)": 2.95, "r²SCAN-D4": 2.91, "B2GP-PLYP-D3(BJ)": 3.18, "CCSD(T)": 3.15}, "agreement": "They agree on its sign, and span 0.32 eV (11% of ωB97M-V's).", "of_which_eV": {"zero-point": -0.12, "spin–orbit": -0.07}}, {"dissociative ionisation": "e⁻ + Co(NMe2)2 → Co(NMe2)⁺ + NMe2 + 2 e⁻", "eV": {"ωB97M-V": 9.59, "PBE0-D3(BJ)": 9.55, "r²SCAN-D4": 9.55, "B2GP-PLYP-D3(BJ)": 9.4, "CCSD(T)": 9.96}, "agreement": "They agree on its sign, and span 0.56 eV (6% of ωB97M-V's).", "of_which_eV": {"zero-point": -0.12, "spin–orbit": -0.01}, "dissociation_energy_of_Co(NMe2)2⁺_into_these_in_ωB97M-V_eV": 2.75}, {"dissociative ionisation": "e⁻ + Co(NMe2)2 → Co(NMe2) + NMe2⁺ (rearranged) + 2 e⁻", "eV": {"ωB97M-V": 8.61, "PBE0-D3(BJ)": 8.83, "r²SCAN-D4": 8.9, "B2GP-PLYP-D3(BJ)": 8.91, "CCSD(T)": 8.88}, "agreement": "They agree on its sign, and span 0.30 eV (3% of ωB97M-V's).", "of_which_eV": {"zero-point": 0.03, "spin–orbit": -0.07}, "dissociation_energy_of_Co(NMe2)2⁺_into_these_in_ωB97M-V_eV": 1.77}, {"dissociative attachment": "e⁻ + Co(NMe2)2 → Co(NMe2)⁻ + NMe2", "eV": {"ωB97M-V": 1.95, "PBE0-D3(BJ)": 2.01, "r²SCAN-D4": 1.95, "B2GP-PLYP-D3(BJ)": 2.11, "CCSD(T)": 2.13}, "agreement": "They agree on its sign, and span 0.18 eV (9% of ωB97M-V's).", "of_which_eV": {"zero-point": -0.16, "spin–orbit": -0.01}, "dissociation_energy_of_Co(NMe2)2⁻_into_these_in_ωB97M-V_eV": 3.11}, {"dissociative attachment": "e⁻ + Co(NMe2)2 → Co(NMe2) + NMe2⁻", "eV": {"ωB97M-V": 2.39, "PBE0-D3(BJ)": 2.55, "r²SCAN-D4": 2.5, "B2GP-PLYP-D3(BJ)": 2.72, "CCSD(T)": 2.64}, "agreement": "They agree on its sign, and span 0.33 eV (14% of ωB97M-V's).", "of_which_eV": {"zero-point": -0.19, "spin–orbit": -0.07}, "dissociation_energy_of_Co(NMe2)2⁻_into_these_in_ωB97M-V_eV": 3.55}, {"ion pair": "e⁻ + Co(NMe2)2 → Co(NMe2)⁻ + NMe2⁺ (rearranged) + e⁻", "eV": {"ωB97M-V": 7.71, "PBE0-D3(BJ)": 7.9, "r²SCAN-D4": 7.94, "B2GP-PLYP-D3(BJ)": 7.84, "CCSD(T)": 7.86}, "agreement": "They agree on its sign, and span 0.23 eV (3% of ωB97M-V's).", "of_which_eV": {"zero-point": -0.01, "spin–orbit": -0.01}}]}], "notes": ["In ωB97M-V the lowest dissociative ionisation here is e⁻ + Co(NMe2)2 → Co(NMe2) + NMe2⁺ (rearranged) + 2 e⁻, at 8.61 eV. It's the lowest in the other methods too.", "Of the thresholds given, the lowest whose ion keeps its own bonds is e⁻ + Co(NMe2)2 → Co(NMe2)⁺ + NMe2 + 2 e⁻, at 9.59 eV.", "In ωB97M-V the lowest dissociative attachment here is e⁻ + Co(NMe2)2 → Co(NMe2)⁻ + NMe2, at 1.95 eV. It's the lowest in the other methods too."]}, "structures": [{"species": "Co(NMe2)2", "spin": "quartet", "⟨S²⟩_in_ωB97M-V": 3.76, "spins_relaxed": ["doublet", "quartet"], "starts_relaxed": {"by the learned potential": 66, "by DFT": 2}, "in_ωB97X-D3(BJ)": {"parts": [{"part": "Co", "count": 1, "Hirshfeld_charge_e": 0.43, "Hirshfeld_spin": 2.59}, {"part": "NMe2", "count": 2, "distances_Å": {"Co–N": 1.823}, "Hirshfeld_charge_e": -0.22, "Hirshfeld_spin": 0.2}], "angles_degrees": {"N–Co–N": [180]}, "zero_point_energy_eV": 4.444, "atoms_Å": "Co 0.000 0.000 0.000; C -0.353 -1.856 -2.192; N -0.118 -1.643 -0.780; C 0.011 -2.893 -0.062; H -0.450 -0.896 -2.725; H 0.475 -2.419 -2.671; H -1.283 -2.432 -2.377; H -0.903 -3.517 -0.145; H 0.190 -2.714 1.011; H 0.855 -3.506 -0.441; C 0.351 1.858 2.191; N 0.118 1.644 0.779; C -0.009 2.893 0.060; H 0.444 0.897 2.726; H -0.477 2.423 2.669; H 1.282 2.432 2.378; H 0.904 3.518 0.146; H -0.185 2.713 -1.014; H -0.855 3.506 0.436"}}, {"species": "Co(NMe2)2⁺", "spin": "quintet", "⟨S²⟩_in_ωB97M-V": 6.02, "spins_relaxed": ["singlet", "triplet", "quintet", "septet"], "electronic_energies_of_other_low_spins_over_this_one_eV": {"triplet": {"ωB97M-V": 0.04, "PBE0-D3(BJ)": 0.08, "r²SCAN-D4": 0.1, "B2GP-PLYP-D3(BJ)": 0.6, "note": "This is a mixture of spins (⟨S²⟩ is 2.85 in ωB97M-V), so the pure triplet's gap may differ much."}}, "starts_relaxed": {"by the learned potential": 80, "by DFT": 7}, "in_ωB97X-D3(BJ)": {"parts": [{"part": "Co", "count": 1, "Hirshfeld_charge_e": 0.49, "Hirshfeld_spin": 2.49}, {"part": "NMe2", "count": 2, "distances_Å": {"Co–N": 1.845}, "Hirshfeld_charge_e": 0.26, "Hirshfeld_spin": 0.75}], "angles_degrees": {"N–Co–N": [180]}, "zero_point_energy_eV": 4.431, "atoms_Å": "Co 0.000 0.000 0.000; C -1.146 -2.017 -1.749; N -0.113 -1.662 -0.793; C 0.821 -2.738 -0.521; H -1.829 -1.174 -1.925; H -0.689 -2.314 -2.709; H -1.728 -2.878 -1.377; H 0.283 -3.616 -0.121; H 1.584 -2.426 0.206; H 1.322 -3.052 -1.453; C -0.551 1.995 2.038; N 0.115 1.661 0.793; C 0.877 2.759 0.228; H -1.117 1.137 2.429; H -1.244 2.840 1.883; H 0.192 2.307 2.794; H 1.651 3.090 0.942; H 1.363 2.462 -0.712; H 0.214 3.620 0.032"}}, {"species": "Co(NMe2)2⁻", "spin": "triplet", "⟨S²⟩_in_ωB97M-V": 2.04, "spins_relaxed": ["singlet", "triplet", "quintet"], "starts_relaxed": {"by the learned potential": 44, "by DFT": 5}, "in_ωB97X-D3(BJ)": {"parts": [{"part": "Co", "count": 1, "Hirshfeld_charge_e": -0.01, "Hirshfeld_spin": 1.9}, {"part": "NMe2", "count": 2, "distances_Å": {"Co–N": 1.874}, "Hirshfeld_charge_e": -0.5, "Hirshfeld_spin": 0.05}], "angles_degrees": {"N–Co–N": [180]}, "zero_point_energy_eV": 4.35, "atoms_Å": "Co 0.000 0.000 0.000; C -0.358 -1.917 -2.199; N -0.123 -1.689 -0.802; C 0.001 -2.937 -0.107; H -0.457 -0.964 -2.745; H 0.467 -2.492 -2.694; H -1.292 -2.505 -2.396; H -0.915 -3.578 -0.189; H 0.184 -2.774 0.969; H 0.844 -3.570 -0.489; C 0.357 1.921 2.195; N 0.123 1.690 0.799; C -0.002 2.937 0.102; H 0.458 0.968 2.742; H -0.469 2.496 2.690; H 1.290 2.511 2.392; H 0.915 3.578 0.182; H -0.186 2.773 -0.974; H -0.843 3.571 0.484"}}], "notes_on_the_results": {"doubts": ["ωB97M-V is 0.36 eV from CCSD(T) for e⁻ + Co(NMe2)2 → Co(NMe2)⁺ + NMe2 + 2 e⁻, so the main value is unsure.", "The triplet of Co(NMe2)2⁺ lies too close to its quintet to be sure of its spin.", "In the reference determinant of CCSD(T), Co(NMe2)2⁻ is a mixture of spins (⟨S²⟩ is 2.18, against 2.00 for a pure triplet), which makes CCSD(T) and B2GP-PLYP-D3(BJ) less sure.", "The methods disagree on the spin of Co(NMe2): the quintet is lower in B2GP-PLYP-D3(BJ), by up to 0.04 eV. The relaxed Co(NMe2) is taken as the triplet in every method.", "In ωB97M-V, Co(NMe2) is a mixture of spins (⟨S²⟩ is 2.20, against 2.00 for a pure triplet), and no energy is corrected for that.", "In PBE0-D3(BJ), Co(NMe2) slid away from the electronic state that it started in.", "In ωB97M-V, Co(NMe2)2⁺ at the neutral's structure is a mixture of spins (⟨S²⟩ is 2.79, against 2.00 for a pure triplet), and no energy is corrected for that.", "In the reference determinant of CCSD(T), Co(NMe2)2⁻ at the neutral's structure is a mixture of spins (⟨S²⟩ is 2.19, against 2.00 for a pure triplet), which makes CCSD(T) and B2GP-PLYP-D3(BJ) less sure.", "The lowest state of Co(NMe2)2⁻ at the neutral's structure differs from the neutral's by more than one electron's orbital, so a spectrum's first strong band may be another's.", "The lowest state of Co(NMe2)2 at the anion's structure differs from the anion's by more than one electron's orbital, so a spectrum's first strong band may be another's."]}, "run_times": ["search over shapes, conformers and spins, with the learned potential OrbMol-v2, 2 runs (10 to 19 atoms): 26 to 47 s each on 4 vCPUs (AMD EPYC, Intel Xeon).", "ωB97X-D3(BJ) relaxations of a neutral species, with its vibrations, and its single points in four functionals and with spin–orbit coupling, and its ions at that structure, its Hartree–Fock orbitals and its dipole in small fields, in PySCF (19 atoms): 1,758 s on 8 vCPUs (AMD EPYC).", "CCSD(T) in a quadruple-zeta basis, in PySCF, 6 runs (19 atoms): 10,843 to 14,594 s each on 32 vCPUs (AMD EPYC, Intel Xeon).", "search over the ions' shapes, conformers and spins, with the learned potential OrbMol-v2, 3 runs (9 to 19 atoms): 36 to 152 s each on 4 vCPUs (AMD EPYC).", "ωB97X-D3(BJ) relaxations of a cation, with its vibrations, and its single points in four functionals and with spin–orbit coupling, in PySCF (19 atoms): 3,011 s on 8 vCPUs (Intel Xeon).", "ωB97X-D3(BJ) relaxations of an anion, with its vibrations, and its single points in four functionals and with spin–orbit coupling, in PySCF (19 atoms): 3,086 s on 8 vCPUs (AMD EPYC).", "ωB97X-D3(BJ) relaxations of a neutral species, with its vibrations, and its single points in four functionals and with spin–orbit coupling, and its ions at that structure, its Hartree–Fock orbitals and its dipole in small fields, in PySCF, 2 runs (9 to 10 atoms): 333 to 2,132 s each on 4 vCPUs (AMD EPYC).", "CCSD(T) in a quadruple-zeta basis, in PySCF, 6 runs (10 atoms): 596 to 1,512 s each on 16 vCPUs (AMD EPYC, Intel Xeon).", "ωB97X-D3(BJ) relaxations of a cation, with its vibrations, and its single points in four functionals and with spin–orbit coupling, in PySCF, 2 runs (9 to 10 atoms): 185 to 1,416 s each on 4 vCPUs (AMD EPYC, Intel Xeon).", "ωB97X-D3(BJ) relaxations of an anion, with its vibrations, and its single points in four functionals and with spin–orbit coupling, in PySCF, 2 runs (9 to 10 atoms): 236 to 2,126 s each on 4 vCPUs (AMD EPYC).", "CCSD(T) in a quadruple-zeta basis, in PySCF, 3 runs (9 atoms): 47 to 250 s each on 4 vCPUs (AMD EPYC, Intel Xeon)."]}